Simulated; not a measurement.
{"formula": "YPd8Au2", "space_group": "C2/m", "property": "orbital make-up of the electronic states", "method": {"name": "r²SCAN, with Löwdin's projections of the states", "program": "our DFT code", "known_error": "In our tests on 61 crystals, our DFT code and VASP agreed within 0.05 eV on a centre and 1 point on a share nine times in ten, but another choice of orbitals often changes a share by 10 to 60% of itself, and typically moves a centre by 0.1 eV, or by 0.3 for an early metal's d and 0.7 for a metal's p."}, "notes": ["Our DFT code projects the states on free atoms' orbitals, made orthogonal by Löwdin's method, and our own script averages over energy, so counts and shares are approximate.", "A shell's centre is the mean energy of the middle 80% of its filled states, over all its element's atoms, and its marks are the means around their 10% and 90% points. Its count includes its share of the bonds, so a formally empty shell has one too.", "Energies are from the Fermi level, and states are counted down to −12 eV, or −17 for Y 4d. A shell may have gaps between its marks, so its centre is a mean and needn't be a level. Weight in a distant band can pull a mark far out, and the centre too.", "Densities of states are of both spins, and are converged to about 5%, except beside narrow peaks and in dips. Those at the Fermi level are averaged over about 0.1 eV, so beside a steep edge they take in its tail.", "The rest of the states lies in shells that aren't named, such as most elements' outer s, or in no orbital, as between the atoms. Most metals' empty p shells aren't projected on, so their neighbours' counts and shares take in part of that weight.", "The d shell of Y is wide enough to take in part of the neighbours' states, so its weight in the filled states and at the Fermi level can be too high.", "These states are calculated without spin–orbit coupling, which would split Au 5d."], "values": {"filled_shells": {"Y 4d": {"electrons_per_atom": 1.9, "centre_eV": -2.8, "lower_mark_eV": -4.5, "upper_mark_eV": -1.0}, "Pd 4d": {"electrons_per_atom": 9.4, "centre_eV": -2.26, "lower_mark_eV": -4.3, "upper_mark_eV": -0.5}, "Au 5d": {"electrons_per_atom": 9.7, "centre_eV": -3.94, "lower_mark_eV": -5.3, "upper_mark_eV": -1.3}}, "states_at_the_fermi_level_per_eV_per_atom": 0.65, "mean_states_per_eV_per_atom_in_ranges_from_the_fermi_level": {"−1.5 to 0 eV": 1.7, "−0.3 to 0 eV": 1.24, "0 to 0.3 eV": 0.37, "0 to 1.5 eV": 0.32}, "shares_at_the_fermi_level_percent": {"Pd 4d": 80, "Au 5d": 5, "Y 4d": 2, "the rest": 13}, "states_at_the_fermi_level_per_eV_per_atom_of_its_element": {"Y 4d": 0.13, "Pd 4d": 0.72, "Au 5d": 0.18}}, "structure": {"cell": {"a": 14.381, "b": 4.056, "c": 6.349, "beta": 105.64}, "sites": [["Y", "2a", 0, 0, 0], ["Pd", "4i", 0.0907, 0, 0.4603], ["Pd", "4i", 0.1831, 0, 0.9102], ["Pd", "4i", 0.3626, 0, 0.8139], ["Pd", "4i", 0.4536, 0, 0.2767], ["Au", "4i", 0.2729, 0, 0.3597]], "relaxed_in": "r²SCAN", "starting_structure": "a calculated one from the Alexandria database"}, "ground_state": {"method": "r²SCAN", "program": "our DFT code", "energy_above_hull_meV_per_atom": 12, "magnetic_order": "none"}, "notes_on_the_results": {"notes": ["Within 1.5 eV of the Fermi level the density of states, per eV and atom and averaged over about 0.1 eV, is highest (2.10) at −1.45 eV. Within 1.5 eV of the Fermi level it is lowest (0.22) at +0.45 eV."]}, "run_times": {"this_property": ["Our DFT code, r²SCAN single point with density of states (11 atoms, 486 k-points, 3,179-point k-mesh for the density of states): 76 s on 16 vCPUs (AMD EPYC)."]}}